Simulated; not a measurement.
{"formula": "Cu2AlBSe4", "space_group": "I-4", "property": "self-trapping of a carrier as a small polaron", "of": {"carrier": "electron"}, "method": {"name": "r²SCAN supercell at one k-point, searched from several distortions in PBEsol, with the carrier's self-interaction avoided by taking its energy from an orbital of the distorted, neutral cell and its forces from a run with a twentieth of it", "program": "VASP 6.6.1, with our DFT code for the permittivities", "known_error": "In 34 cases in oxides and halides, of which only three were free holes, it agreed with measurement on whether a carrier traps itself."}, "notes": ["A starting distortion around a single atom was calculated for Cu and B, and for no other element.", "Only a few of the crystal's bonds and sites were distorted, so a trap elsewhere isn't ruled out.", "The remaining notes are on the crystal's structure and ground state.", "r²SCAN puts Cu's and Ag's filled d levels too high, so such a compound's gap is typically 0.6 to 1.1 eV too narrow, and can close."], "structure": {"cell": {"a": 5.424, "c": 10.442}, "sites": [["Cu", "2a", 0, 0, 0], ["Cu", "2c", 0, 0.5, 0.25], ["Al", "2b", 0, 0, 0.5], ["B", "2d", 0, 0.5, 0.75], ["Se", "8g", 0.222, 0.2754, 0.8645]], "relaxed_in": "r²SCAN", "starting_structure": "a calculated one from the Open Quantum Materials Database"}, "values": {"trapping_energy_eV": 0.0}, "ground_state": {"method": "r²SCAN", "program": "our DFT code", "energy_above_hull_meV_per_atom": 35, "magnetic_order": "none"}, "notes_on_the_results": {"notes": ["The supercell has 48 atoms, and its images lie 10.0 Å apart. In that cell, at one mean-value k-point, away from Γ, VASP relaxed four starting distortions with PBEsol, in which none bound the electron, and then the likeliest of them with r²SCAN. In r²SCAN, at that k-point, the undistorted cell's lowest empty orbital is 42% on Se, 28% on Cu, 25% on B and 6% on Al, counting only what lies within spheres about the atoms, which would miss much of it if it is s-like.", "No self-trapped electron was found. From the likeliest starting structure it spread too far to count as localised in both functionals, even when the forces that it exerts on the atoms were artificially increased. So the trapping energy is given as 0. A large polaron, wider than the cell, isn't ruled out."]}, "run_times": {"this_property": ["Our DFT code, r²SCAN single point (8 atoms, 75 k-points): 7 s on 4 vCPUs (AMD EPYC).", "Our DFT code, r²SCAN DFPT Γ-point phonons, permittivity and Born charges with their ground state (8 atoms, 5×5×5 k-mesh, further k-points of its own for the field's response): 35 s on 16 vCPUs (AMD EPYC)."]}}